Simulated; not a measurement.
{"formula": "Cu3SbSe3", "space_group": "Pnma", "property": "relaxed structure and ground state", "method": {"name": "BLYP", "program": "dft", "in_general": "The crystal is relaxed with density functional theory in a plane-wave PAW code, using BLYP, a GGA functional, with spin. DFT starts from a learned potential's guess (PET-MAD or PET-OMat) where that lies near the starting structure, and from the starting structure too where the guess goes far. A few collinear magnetic orders are tried wherever a moment survives, and the relaxation keeps the starting symmetry unless such an order lowers it. All this is at 0 K, for perfectly ordered crystals, without zero-point energy, spin–orbit coupling, a Hubbard U or long-range dispersion forces."}, "structure": {"cell": {"a": 8.183, "b": 10.743, "c": 7.516}, "sites": [["Cu", "4c", 0.1852, 0.25, 0.0667], ["Cu", "8d", 0.1018, 0.0441, 0.2605], ["Sb", "4c", 0.2339, 0.25, 0.5997], ["Se", "4c", -0.0001, 0.25, 0.3504], ["Se", "8d", 0.1534, 0.0708, 0.8337]], "relaxed_in": "BLYP", "starting_structure": "a measured one from the Crystallography Open Database", "before_relaxation": {"space_group": "Pnma", "cell": {"a": 7.986, "b": 10.614, "c": 6.837}, "sites": [["Cu", "4c", 0.1912, 0.25, 0.0691], ["Cu", "8d", 0.0913, 0.0427, 0.2554], ["Sb", "4c", 0.2511, 0.25, 0.6115], ["Se", "4c", 0.006, 0.25, 0.3643], ["Se", "8d", 0.1611, 0.0658, 0.8447]]}}, "values": {"volume_Å3_per_atom": 23.6, "density_g_per_cm3": 5.52, "formation_energy_eV_per_atom": -0.145, "band_gap_eV": 0.66, "least_direct_gap_eV": 0.7, "magnetic_order": "none"}, "measured": ["Measured at an unlisted temperature: a = 7.986 Å, b = 10.614 Å and c = 6.837 Å (Pfitzner, Zeitschrift für anorganische und allgemeine Chemie 621, 685, 1995; COD 1536567). The relaxed volume is 14.0% larger. In the measured cell, the relaxed fractional coordinates put every atom within 0.16 Å of its measured place. One Sb atom's nearest Cu in the measured crystal lies at 3.16 Å, and in the relaxed one those two lie 3.53 Å apart. Either the calculation or the measurement may be at fault, since published coordinates are often much less sure than the cell."], "notes_on_the_results": {"notes": ["Relaxed Cu₃SbSe₃: space group Pnma, 28 atoms in the primitive cell, 23.60 Å³ per atom, 5.52 g/cm³", "Neighbours: Cu1 has 4 Se (3 at 2.62 and 1 at 2.65 Å) and 2 Cu at 2.74 Å [CuSe₄ tetrahedron, angles 95 to 119°]. Cu2 has 4 Se (3 at 2.42 to 2.53 and 1 at 3.25 Å) and 1 Cu at 2.74 Å [CuSe₄, with angles of 83 to 133°]. Sb has 3 Se (1 at 2.68 and 2 at 2.69 Å) [SbSe₃ trigonal pyramid]. Se1 has 4 Cu (2 at 2.46, 1 at 2.62 and 1 at 2.65 Å) and 1 Sb at 2.68 Å. Se2 has 4 Cu (3 at 2.42 to 2.62 and 1 at 3.25 Å) and 1 Sb at 2.69 Å. The shortest Cu–Sb distance is 3.53 Å.", "DFT ends in this structure both from the starting structure and from a learned potential's guess.", "Formation energy: −0.145 eV per atom, from fcc Cu (space group Fm-3m), rhombohedral Sb (space group R-3m) and trigonal Se (space group P3_121).", "Magnetism: no moments survive from a start with parallel spins.", "Band gap (BLYP): 0.66 eV, indirect, from Γ to a point near k = (0.13, 0.01, 0.15). At their nearest, the two edges' k-points lie 0.16 Å⁻¹ apart. The least direct gap is 0.70 eV, at Γ. Here k is in the reciprocal axes of the conventional cell."]}, "run_times": {"this_calculation": ["The learned potential PET-MAD, first guess at the structure, which DFT may not use (28 atoms): 16 s on 4 vCPUs (AMD EPYC).", "BLYP single point, 5 runs (28 atoms): from 36 s (72 k-points) to 39 s (64 k-points) on 4 vCPUs (AMD EPYC), summing to 3.1 min.", "BLYP relaxation, 4 runs (28 atoms): from 8 s (3×3×3 k-mesh, 2 steps) to 80 s (24 k-points, 10 steps) on 16 vCPUs (AMD EPYC), summing to 2.7 min.", "BLYP single point with band energies, 4 runs (28 atoms, 36 k-points): from 12 s (bands at 15 k-points) to 37 s (bands at 72 k-points) on 16 vCPUs (AMD EPYC), summing to 74 s.", "Together these used 76 vCPU-minutes."]}}